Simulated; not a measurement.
{"formula": "Rb2Pu2HfS6", "space_group": "C2/m", "property": "Bader charges", "method": {"name": "r²SCAN+rVV10, with Bader's analysis of the density", "program": "our DFT code", "known_error": "In our tests on over 100 crystals, our DFT code's and VASP's mean charges of an element differed by 0.01 e in the median, and by about 0.3 e at most, in perchlorates, where our DFT code's match a calculation with all the electrons."}, "notes": ["A Bader charge is not an oxidation state: in a salt it's usually smaller, and in an alloy it also counts how the atoms share the space.", "Our own script averages the atoms' charges, and gives any maximum of the density on a bond between two like atoms of a non-metal or metalloid to those atoms.", "The values leave out spin–orbit coupling.", "The remaining notes are on the crystal's structure and ground state.", "A partly filled 5f shell has several states in r²SCAN, and a calculation can end in one that is up to 0.1 eV per atom above the lowest, with another gap and another ranking of the magnetic orders.", "r²SCAN puts the filled 5f levels of plutonium too high and the empty ones too low, so the real gap may be much wider than r²SCAN's.", "With spin–orbit coupling a gap in r²SCAN+rVV10 is usually too narrow, so it needn't be nearer the real one than the gap without.", "r²SCAN+rVV10 can choose the wrong magnetic order, or give one to a crystal that really has none."], "caution": "The crystal's structure or ground state is in some doubt; see the notes after the results.", "values": {"mean_charges_e": {"Rb": 0.82, "Pu": 1.82, "Hf": 2.26, "S": -1.26}, "mean_basin_volumes_Å3": {"Rb": 28.4, "Pu": 20.5, "Hf": 12.5, "S": 32.2}}, "structure": {"cell": {"a": 6.961, "b": 11.83, "c": 8.056, "beta": 107.03}, "sites": [["Rb", "4g", 0, 0.1715, 0], ["Pu", "4h", 0, 0.3339, 0.5], ["Hf", "2c", 0, 0, 0.5], ["S", "4i", 0.2422, 0, 0.3132], ["S", "8j", 0.2196, 0.155, 0.6877]], "relaxed_in": "r²SCAN+rVV10", "starting_structure": "a calculated one from the Alexandria database"}, "ground_state": {"method": "r²SCAN+rVV10", "program": "our DFT code", "energy_above_hull_meV_per_atom": 10, "magnetic_order": "antiferromagnetic"}, "notes_on_the_results": {"notes": ["The basins leave out 4% of the cell, where the density is under 0.001 electrons per bohr³.", "The remaining notes are on the crystal's structure and ground state.", "The ground state's moments on plutonium are the spins alone, without the orbital moments that spin–orbit coupling brings. The real moments on plutonium, and their order, may be quite different, or they may vanish.", "In its magnetic order, a distortion strains the crystal by up to 0.3%, which is averaged out in the structure that is given."]}, "run_times": {"this_property": ["Our DFT code, r²SCAN+rVV10 single point with Bader charges (22 atoms, 90 k-points, spin-polarised): 5.1 min on 16 vCPUs (Intel Xeon)."]}}